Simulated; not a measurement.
{"formula": "YSc2Se3", "space_group": "Immm", "property": "Bader charges", "method": {"name": "r²SCAN, with Bader's analysis of the density", "program": "our DFT code", "known_error": "In our tests on over 100 crystals, our DFT code's and VASP's mean charges of an element differed by 0.01 e in the median, and by about 0.3 e at most, in perchlorates, where our DFT code's match a calculation with all the electrons."}, "notes": ["Sites are numbered by element in the order of the structure's list, and are given only where an element's atoms differ by 0.05 e or more.", "A Bader charge is not an oxidation state: in a salt it's usually smaller, and in an alloy it also counts how the atoms share the space.", "Our own script averages the atoms' charges, and gives any maximum of the density on a bond between two like atoms of a non-metal or metalloid to those atoms.", "Electrons between the atoms, as in an electride, count as an atom's unless the density has a maximum there."], "values": {"mean_charges_e": {"Y": 1.7, "Sc": 1.57, "Se": -1.61}, "charges_of_unlike_sites_e": {"Se1": -1.7, "Se2": -1.56}, "mean_basin_volumes_Å3": {"Y": 15.6, "Sc": 11.9, "Se": 30.1}}, "structure": {"cell": {"a": 3.947, "b": 5.57, "c": 11.784}, "sites": [["Y", "2a", 0, 0, 0], ["Sc", "4i", 0, 0, 0.3434], ["Se", "2d", 0.5, 0, 0.5], ["Se", "4j", 0.5, 0, 0.1769]], "relaxed_in": "r²SCAN", "starting_structure": "a calculated one from the Alexandria database"}, "ground_state": {"method": "r²SCAN", "program": "our DFT code", "energy_above_hull_meV_per_atom": 35, "magnetic_order": "none"}, "run_times": {"this_property": ["Our DFT code, r²SCAN single point with Bader charges (6 atoms, 648 k-points): 18 s on 4 vCPUs (AMD EPYC)."]}}